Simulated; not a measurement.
{"capacitor": "A film of tetragonal (P4mm) BaTiO₃ (001), 17 cation planes thick, ending in BaO, at the polar bulk's lattice, between Al(001) electrodes", "model": "It's a periodic stack at 0 K, which starts as one domain with abrupt, coherent interfaces, though the search may move their outermost anions. One slab of the electrode joins the film's top to the next image's bottom, which shorts the capacitor. The cell's area is 15.7 Å², each plane has 1 of the film's cations, and the electrodes are strained onto it. All but three planes at each face of the film move sideways as one, so in its middle the octahedra can't tilt, nor the film polarise in its plane. Each electrode is centred on the fourfold axis of a simple perovskite's cell, and the stack is held to whatever symmetry it has.", "method": "Plane-wave PAW DFT in VASP 6.6.1 at 520 eV, with 6 irreducible k-points, Gaussian smearing of 0.15 eV and no spin. For each face the learned potential PET-MAD proposed structures, from the registries that keep a simple perovskite's fourfold axis, at one orientation of the electrode. The whole stack's atoms and its third cell vector were then relaxed in r²SCAN+rVV10, with PET-MAD proposing the steps. Every other method is a single point on that structure. A barrier is the distance from the Fermi level to the film's band edge, extrapolated to its outermost cations along the straight line of the electrostatic potential at its middle's atoms, whose slope is the field. In a polar (001) fluorite that line is fitted with a tail from each face, which falls to 31% a plane, so its field is the one that the middle would have without the faces' distortions. r²SCAN+rVV10's edges are those of a crystal that repeats the film's middle, on a Γ-centred mesh and without spin–orbit coupling. Each other method's edges are those, moved by its difference from r²SCAN+rVV10 in the bulk. r²SCAN+rVV10, PBEsol, LDA and RPBE, whose gaps are too small, are each self-consistent in the whole stack, as is TASK, whose gap is wider. The values with HSE06's edges keep r²SCAN+rVV10's potential and Fermi level in the stack. The polarisation is the Berry phase of the crystal that repeats the middle, and the displacement field adds the electrons' response to the film's field, by PBEsol's optical permittivity. A layer's offset is null where it lacks a fifth or more of the bulk's anions. A contact is a pair within 1.2 times the sum of its covalent radii, and isn't a bond where anions lie between two metals.", "known_errors": "These ideal interfaces miss our marks against measured ones, which are rough, oxidised and full of defects. Our 52 barriers with HSE06's edges are a mean of 0.6 eV (28%) off, counting three that we couldn't calculate as wholly wrong, and their changes between electrodes 0.47 eV (94%), with 71% of signs right. In GaN the Fermi level always came out too near the valence band, by up to 1.2 eV. In our own tests, HSE06 in the whole stack differed from its edges alone by a mean of 0.15 eV, and by up to 0.7 (25%). An electrode twice as thick moved two stacks' barriers by up to 0.07 eV (3%), and Quantum ESPRESSO matched VASP's PBEsol barriers to a mean of 0.01 eV (under 1%). The barriers' changes on switching also miss our mark. Eight are a mean of 0.7 eV (130%) from measured ones, which is worse than guessing no change. SrRuO₃'s screening length on BaTiO₃ is 2.1 and 3.4 times two measured ones. An electrode twice as thick moved two stacks' changes by 0.05 eV (14 and 10%). Faces of nearly the same energy can have very different barriers, and the search can miss a lower one. Between HfO₂, Hf₀.₅Zr₀.₅O₂ and ZrO₂ on one electrode, beyond the usual shift between those films, 30% of the barriers differed by over 0.25 eV (14% of their mean), and the worst by 2.5 eV, which can reverse the change on switching. So such a difference may come from the face that was found, and not from the film or electrode.", "numerical_checks": "The relaxation took 44 DFT points, and left a largest force of 0.008 eV/Å. A single point with spin ended with moments of up to 0.09 µB, on Ti, and an energy 0.011 eV a cell lower. A finer k-mesh moves PBEsol's barriers by up to 0.023 eV (1.2% of its gap), and the voltage across the film from -0.002 to -0.005 V. Spin moves r²SCAN+rVV10's barriers by up to 0.004 eV (0.2% of its gap), and the voltage across the film from -0.003 to -0.001 V.", "doubts": ["Some of these results are doubtful; see the notes after them."], "the_film's_bulk": {"lattice": "stress-free", "atoms_in_its_cell": 5, "that_cell's_r²SCAN+rVV10_edges_A": [3.965, 3.965, 4.061], "angles_deg": [90.0, 90.0, 90.0], "gaps_eV": {"r²SCAN+rVV10": 2.23, "PBEsol": 1.83, "LDA": 1.78, "RPBE": 1.91, "TASK": 2.62, "HSE06": 3.33}, "the_polar_phase's_r²SCAN+rVV10_polarisation_across_the_film_uC_per_cm2": 34.4, "its_PBEsol_optical_permittivity": 5.65}, "the_electrodes": {"crystal": "fcc Al", "face": "Al(001)", "r²SCAN+rVV10_bulk_a_b_c_A": [3.984, 3.984, 3.984], "principal_strains_to_fit_the_film_percent": [-0.5, -0.5], "atomic_planes": 5, "atoms_in_its_first_plane": {"Al": 2}}, "polarised_upwards": {"outcome": "Its polar displacements reverse part of the way across, and point inwards on both sides, so its polarisation and field are only means over two opposed domains.", "between_the_outermost_cation_planes_A": 32.14, "r²SCAN+rVV10_in_the_middle": {"upward_polarisation_of_its_structure_at_no_field_uC_per_cm2": 1.0, "upward_displacement_field_uC_per_cm2": 1.0, "strain_across_the_film_percent": -0.9}, "r²SCAN+rVV10_cation_planes_from_the_bottom": {"height_A": [0.0, 2.04, 4.01, 6.1, 8.06, 10.13, 12.08, 14.1, 16.07, 18.04, 20.06, 22.01, 24.08, 26.03, 28.12, 30.09, 32.14], "cations'_offset_above_their_layer's_anions_A": [0.53, 0.2, 0.16, 0.16, 0.12, 0.12, 0.07, 0.05, 0.0, -0.04, -0.06, -0.11, -0.11, -0.16, -0.16, -0.2, -0.53], "that_offset_in_the_bulk_A": [0.13, 0.14, 0.13, 0.14, 0.13, 0.14, 0.13, 0.14, 0.13, 0.14, 0.13, 0.14, 0.13, 0.14, 0.13, 0.14, 0.13], "states_at_the_Fermi_level_per_eV_and_cation": [0.01, 0.61, 0.0072, 0.58, 0.0083, 0.73, 0.012, 1.0, 0.014, 1.1, 0.012, 0.79, 0.0089, 0.61, 0.0074, 0.61, 0.01], "cations'_mean_Bader_charge_e": [1.48, 2.22, 1.56, 2.26, 1.56, 2.26, 1.56, 2.26, 1.55, 2.26, 1.56, 2.26, 1.56, 2.26, 1.56, 2.22, 1.48]}, "r²SCAN+rVV10_interfaces": {"bottom": {"outermost_cations_to_the_electrode's_first_plane_A": 2.81, "that_plane's_buckling_A": 1.01, "outermost_non-metals'_heights_beyond_those_cations_A": {"O": [0.53]}, "contacts_from_the_film_to_the_electrode": [{"pair": "O–Al", "per_nm2": 6.4, "shortest_and_mean_A": [1.78, 1.78]}, {"pair": "Ba–Al", "per_nm2": 31.8, "shortest_and_mean_A": [3.31, 3.57]}], "Bader_charge_of_the_electrode's_nearer_half_e_per_nm2": 3.35, "outermost_non-metals'_mean_Bader_charges_e": {"O": -1.58}, "search": "Of 4 structures relaxed on PET-MAD, no other was distinct and low enough to try in DFT."}, "top": {"outermost_cations_to_the_electrode's_first_plane_A": 2.81, "that_plane's_buckling_A": 1.01, "outermost_non-metals'_heights_beyond_those_cations_A": {"O": [0.53]}, "contacts_from_the_film_to_the_electrode": [{"pair": "O–Al", "per_nm2": 6.4, "shortest_and_mean_A": [1.78, 1.78]}, {"pair": "Ba–Al", "per_nm2": 31.8, "shortest_and_mean_A": [3.32, 3.57]}], "Bader_charge_of_the_electrode's_nearer_half_e_per_nm2": 3.35, "outermost_non-metals'_mean_Bader_charges_e": {"O": -1.58}, "search": "Of 4 structures relaxed on PET-MAD, no other was distinct and low enough to try in DFT."}}, "r²SCAN+rVV10_structure": {"formula": "Ba9O25Ti8Al10", "cell_A": [[3.965, 0.0, 0.0], [0.0, 3.965, 0.0], [0.0, 0.0, 46.592]], "atoms_x_y_z_A": "Al 1.98 3.97 -5.18; Al 3.97 1.98 -5.18; Al 3.97 3.97 -3.31; Al 1.98 1.98 -2.31; O 1.98 1.98 -0.53; Ba 3.97 3.97 0.00; O 1.98 3.97 1.85; O 3.97 1.98 1.85; Ti 1.98 1.98 2.04; O 1.98 1.98 3.85; Ba 3.97 3.97 4.01; O 1.98 3.97 5.94; O 3.97 1.98 5.94; Ti 1.98 1.98 6.10; O 1.98 1.98 7.94; Ba 3.97 3.97 8.06; O 1.98 3.97 10.01; O 3.97 1.98 10.01; Ti 1.98 1.98 10.13; O 1.98 1.98 12.01; Ba 3.97 3.97 12.08; O 1.98 3.97 14.05; O 3.97 1.98 14.05; Ti 1.98 1.98 14.10; Ba 3.97 3.97 16.07; O 1.98 1.98 16.07; Ti 1.98 1.98 18.04; O 1.98 3.97 18.08; O 3.97 1.98 18.08; Ba 3.97 3.97 20.06; O 1.98 1.98 20.12; Ti 1.98 1.98 22.01; O 1.98 3.97 22.12; O 3.97 1.98 22.12; Ba 3.97 3.97 24.08; O 1.98 1.98 24.19; Ti 1.98 1.98 26.03; O 1.98 3.97 26.19; O 3.97 1.98 26.19; Ba 3.97 3.97 28.12; O 1.98 1.98 28.29; Ti 1.98 1.98 30.09; O 1.98 3.97 30.29; O 3.97 1.98 30.29; Ba 3.97 3.97 32.14; O 1.98 1.98 32.66; Al 1.98 1.98 34.44; Al 3.97 3.97 35.45; Al 1.98 3.97 37.32; Al 3.97 1.98 37.32; Al 1.98 1.98 39.37; Al 3.97 3.97 39.37"}}, "notes_on_the_results": {"doubts": ["In this stack, the film didn't keep its starting state throughout. Its polar displacements reverse part of the way across, and point inwards on both sides, so its polarisation and field are only means over two opposed domains.", "In this stack, the bottom electrode's plane 1, counted from the film, rearranged, with atoms 0.5 Å (rms) from its crystal's sites.", "In this stack, the top electrode's plane 1, counted from the film, rearranged, with atoms 0.5 Å (rms) from its crystal's sites.", "In this stack, in r²SCAN+rVV10 a band edge at a face is past the Fermi level, so carriers have spilled into the film and fill its middle. ", "In this stack, the potential in the film's middle strays 0.13 eV (rms) from a straight line, so its field and barriers are rough."]}, "run_times": ["r²SCAN+rVV10 relaxation of the film's bulk crystal in VASP (5 atoms): 494 s on 32 vCPUs (AMD EPYC).", "r²SCAN+rVV10, PBEsol, LDA, RPBE, TASK band edges of the film's bulk crystal in VASP (5 atoms): 51 s on 32 vCPUs (AMD EPYC).", "HSE06 band edges of the film's bulk crystal in VASP (5 atoms): 881 s on 32 vCPUs (AMD EPYC).", "r²SCAN+rVV10 Berry phases and PBEsol optical permittivity of the film's bulk crystal in VASP (5 atoms): 1,003 s on 32 vCPUs (AMD EPYC).", "r²SCAN+rVV10 relaxation of an electrode's bulk crystal in VASP (4 atoms): 194 s on 16 vCPUs (AMD EPYC).", "search for an interface's structure with the learned potential PET-MAD, 2 runs (27 atoms): 25 to 26 s each on 8 vCPUs (AMD EPYC, Intel Xeon).", "first relaxation of a capacitor with the learned potential PET-MAD (52 atoms): 12 s on 8 vCPUs (Intel Xeon).", "r²SCAN+rVV10 relaxation of a capacitor in VASP, with steps from PET-MAD, 3 runs (52 atoms): 1,241 to 2,186 s each on 32 vCPUs (AMD EPYC).", "r²SCAN+rVV10 single point of a capacitor in VASP, with Bader charges by critic2, 3 runs (52 atoms): 304 to 351 s each on 32 vCPUs (AMD EPYC, Intel Xeon).", "PBEsol, LDA, RPBE single points of a capacitor in VASP (52 atoms): 247 s on 32 vCPUs (Intel Xeon).", "PBEsol single point of a capacitor in VASP (52 atoms): 130 s on 32 vCPUs (AMD EPYC).", "r²SCAN+rVV10 single point of a capacitor with spin in VASP (52 atoms): 524 s on 32 vCPUs (AMD EPYC).", "TASK single point of a capacitor in VASP (52 atoms): 236 s on 32 vCPUs (Intel Xeon).", "r²SCAN+rVV10 band edges and Berry phase of a crystal that repeats the film's middle in VASP (5 atoms): 93 s on 32 vCPUs (AMD EPYC)."]}